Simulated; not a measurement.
{"formula": "La4S2Br3", "space_group": "P-3m1", "property": "relaxed structure and formation energy", "method": {"name": "r²SCAN+rVV10", "program": "dft", "known_error": "On layered crystals in our tests, it missed measured formation enthalpies by 0.08 eV per atom and volumes by 1.9% on average. Its competing phases and elements may have used any of our builds. Put on one zero, their energies agreed within 0.13 meV per atom in nine of ten, but about one magnetic run in fifty ended in another state."}, "notes": ["The hull is built from a list of measured and predicted phases of these elements, in the same method. Most of those were relaxed by a learned potential and then loosely by DFT, which in a few left the potential's cell as it was.", "The states at the Fermi level are averaged over about 0.1 eV.", "A label such as La1 counts that element's sites, in the structure's order.", "Our list of phases has no other structure of this formula, so none was compared."], "structure": {"cell": {"a": 4.182, "c": 17.093}, "sites": [["La", "2c", 0, 0, 0.3005], ["La", "2d", "1/3", "2/3", 0.1196], ["S", "2d", "1/3", "2/3", 0.7897], ["Br", "1a", 0, 0, 0], ["Br", "2d", "1/3", "2/3", 0.4113]], "relaxed_in": "r²SCAN+rVV10", "before_relaxation": {"source": "a calculated one from the Alexandria database", "space_group": "P-3m1", "cell": {"a": 4.206, "c": 17.919}, "sites": [["La", "2c", 0, 0, 0.287], ["La", "2d", "1/3", "2/3", 0.1153], ["S", "2d", "1/3", "2/3", 0.799], ["Br", "1a", 0, 0, 0], ["Br", "2d", "1/3", "2/3", 0.3931]]}}, "values": {"formation_energy_eV_per_atom": -2.151, "energy_above_hull_meV_per_atom": 18, "cohesive_energy_eV_per_atom": 5.21, "band_gap_eV": 0.0, "states_at_fermi_level_per_eV_per_atom": 0.52, "unenhanced_sommerfeld_coefficient_mJ_per_K2_per_mol_of_atoms": 1.23, "density_g_per_cm3": 5.51, "volume_Å3_per_atom": 28.77, "magnetic_order": "none", "dimensions_of_bonding": 2, "is_polar": false, "nearest_neighbours_Å": {"La–S": 2.87, "La–Br": 3.07}, "neighbours": {"La1": "3 S at 2.87 Å and 3 Br at 3.07 Å [LaS₃Br₃ octahedron, angles 86 to 94°]", "La2": "3 S at 2.87 Å and 3 Br at 3.16 Å [LaS₃Br₃ octahedron, angles 83 to 94°]", "S": "6 La at 2.87 Å", "Br1": "6 La at 3.16 Å", "Br2": "3 La at 3.07 Å"}, "shortest_distances_of_other_pairs_Å": {"La–La": 3.92}, "lowest_mixture_of_other_formulas": [{"formula": "La3SBr3", "space_group": "I4_132", "share_of_atoms": 0.778, "formation_energy_eV_per_atom": -2.085, "structure_is_from": "Alexandria"}, {"formula": "LaS", "space_group": "Fm-3m", "share_of_atoms": 0.222, "formation_energy_eV_per_atom": -2.466, "structure_is_from": "the Materials Project"}], "energy_above_that_mixture_meV_per_atom": 18}, "notes_on_the_results": {"notes": ["DFT reaches this structure both by itself and after a learned potential has taken the relaxation's first steps. No distortion of lower symmetry was looked for, except any that an order of spins or orbitals brings, so the crystal may be unstable against one.", "Through its 3 S and 3 Br, La1 shares edges with 9 La, and corners with 3 La (La–S–La 180°). Through its 3 S and 3 Br, La2 shares edges with 12 La, and corners with 6 La (La–S/Br–La 180°).", "The strongest bonds, judged by their lengths, form layers, and the shortest contact between those is Br–Br at 3.88 Å.", "The formation energy is relative to double hcp La, orthorhombic S₈ and solid Br₂.", "The relaxed crystal is itself among the listed phases, one from Alexandria.", "No lower state came from starting with parallel or opposed spins."]}, "run_times": {"relaxation_and_ground_state": ["The learned potential PET-MAD, first guess at the structure, which DFT may not use (9 atoms): 10 s on 4 vCPUs (Intel Xeon).", "r²SCAN+rVV10 single point, 8 runs (9 atoms): from 12 s (36 k-points, spin-polarised) to 38 s (162 k-points, spin-polarised, light settings) on 4 vCPUs (Intel Xeon), summing to 3.1 min.", "r²SCAN+rVV10 single point, 3 runs (18 atoms, spin-polarised, light settings): from 17 s (100 k-points) to 20 s (81 k-points) on 16 vCPUs (Intel Xeon), summing to 56 s.", "r²SCAN+rVV10 relaxation, 4 runs (9 atoms): from 8 s (98 k-points, 5 steps) to 16 s (225 k-points, 6 steps) on 16 vCPUs (Intel Xeon), summing to 50 s.", "r²SCAN+rVV10 single point with band energies (9 atoms, 225 k-points, bands at 115 k-points): 17 s on 16 vCPUs (Intel Xeon).", "Together these used 46 vCPU-minutes."]}}